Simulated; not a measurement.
{"formula": "YCuHfS4", "space_group": "Imma", "property": "surface energy and band edges", "of": {"face": "(1 1 0)", "terminations": ["Cu, with YHfS4 at 1.33 Å beneath it as cut", "YHfS4, with Cu at 1.33 Å beneath it as cut"]}, "method": {"name": "r²SCAN on a slab", "program": "dft"}, "notes": ["The cut breaks 3.5 Cu–S (2.31 to 2.40 Å), 3.5 Hf–S (2.58 Å) and 3.5 Y–S (2.69 Å) bonds per nm², for the two new faces together.", "The slab's two sides differ, so its energy and stress are their means, and any pair of numbers is in the order of the terminations.", "The slab is bare and stoichiometric. A learned potential (PET-OMat) chose its cut.", "The values leave out spin–orbit coupling.", "The remaining notes are on the crystal's structure and ground state.", "r²SCAN puts Cu's and Ag's filled d levels too high, so such a compound's gap is typically 0.6 to 1.1 eV too narrow, and can close."], "caution": "Some of these results are doubtful; see the notes after them.", "structure": {"cell": {"a": 7.431, "b": 7.594, "c": 10.681}, "sites": [["Y", "4a", 0, 0, 0], ["Cu", "4e", 0, 0.25, 0.6212], ["Hf", "4c", 0.25, 0.25, 0.25], ["S", "8h", 0, 0.0138, 0.2552], ["S", "8i", 0.244, 0.25, 0.4873]], "relaxed_in": "r²SCAN", "starting_structure": "a calculated one from the Alexandria database", "slab": {"atoms": 42, "thickness_A": 15.9, "surface_cell": {"a": 7.53, "b": 7.53, "gamma": 90.3}}}, "values": {"mean_surface_energy_J_per_m2": null, "ionisation_energy_eV": null, "electron_affinity_eV": null}, "ground_state": {"method": "r²SCAN", "program": "dft", "energy_above_hull_meV_per_atom": 10, "magnetic_order": "none"}, "notes_on_the_results": {"notes": ["Those differ slightly, which adds to the error of any difference between the runs, and can by itself fail a check.", "As cut, the slab seems to have an electric field inside, from a polar cut or from charge that passes between its sides, and it wasn't relaxed. Another termination of this face needn't have one. Such a field tilts a slab's levels, and makes its energy depend on its thickness. So its figures are unreliable, and none is given as a value."], "on_the_method": {"known_error": "None applies, since it gives no value."}}, "run_times": {"this_property": ["The learned potential PET-OMat, first guess at the structure, which DFT may not use (14 atoms): 6 s on 4 vCPUs (AMD EPYC).", "The learned potential PET-OMat, screening and relaxations of candidate slabs, 3 runs (at most 128 atoms): from 72 s (1 face) to 5.8 min (12 faces) on 16 vCPUs, summing to 8.6 min.", "r²SCAN single point, 18 runs: from 16 s (56 atoms, 6 k-points, cell with vacuum) to 6.6 min (84 atoms, 32 k-points, cell with vacuum) on 16 vCPUs, summing to 29 min.", "r²SCAN single point, 4 runs: from 29 s (14 atoms, 112 k-points) to 73 s (28 atoms, 16 k-points, cell with vacuum) on 4 vCPUs (Intel Xeon), summing to 3.4 min.", "r²SCAN relaxation in a fixed cell, 6 runs (cell with vacuum): from 18 s (28 atoms, 9 k-points, 6 steps) to 4.1 min (84 atoms, 6 k-points, 8 steps) on 16 vCPUs, summing to 10 min.", "r²SCAN single point with band energies, 3 runs (cell with vacuum): from 58 s (42 atoms, 16 k-points, bands at 16 k-points) to 1.8 min (84 atoms, 8 k-points, bands at 17 k-points) on 16 vCPUs, summing to 4.5 min.", "r²SCAN single point with band energies, 2 runs (14 atoms, bands at 1 k-point): 13 s (48 k-points) and 16 s (4×4×4 k-mesh) on 4 vCPUs (Intel Xeon).", "HSE06 single point, 4 runs: from 16 s (14 atoms, 48 k-points) to 10 min (56 atoms, 6 k-points, cell with vacuum) on 16 vCPUs, summing to 15 min.", "HSE06 single point (14 atoms, 48 k-points): 72 s on 16 vCPUs (AMD EPYC).", "HSE06 single point with band energies (14 atoms, 48 k-points, bands at 4 k-points): 43 s on 16 vCPUs (AMD EPYC).", "Together these used 19 vCPU-hours.", "These runs were for 5 cuts of its faces together."]}}